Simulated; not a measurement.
{"formula": "Na2Ni2PtO6", "space_group": "C2/m", "property": "electric field gradients and quadrupole couplings", "method": {"name": "r²SCAN+U (U = 2.4 eV on Ni)", "program": "our DFT code", "known_error": "In our tests on 74 crystals, none a known magnet or with a U, 83 quadrupole couplings lay typically 10% from the measured ones, but small ones can be far off, and in four salts with nearly degenerate d orbitals Fe's Mössbauer splittings were mostly 1.6 to 3 times too large."}, "notes": ["The gradients are for atoms at rest. Vzz is the tensor's principal value of largest size. A coupling is the size of eQVzz/h, for the isotope's tabulated quadrupole moment Q (Stone, IAEA, INDC(NDS)-0833, 2021). A site's number counts its element's sites in the structure's order.", "Spin–orbit coupling is left out, which can move the gradients at and beside Pt. In our tests it moved some heavy elements' by next to nothing, and Bi's in Bi₂Se₃ by over half.", "The gradient at Ni is less sure than the known error says. In our repeats of gradients over 0.3 × 10²¹ V/m² that passed our other checks, our DFT code's and VASP's sizes differed by over a quarter at 17 of 48 sites of Ni and 12 of 44 of Ir, against 4% of all others.", "The gradients are those of the magnetic state, whose order, uneven filling of the orbitals or slight distortion can give a site a gradient or an asymmetry that the structure's symmetry forbids. Where it makes a site's atoms differ, the largest is given. An NQR line leaves out the hyperfine field of that order, which would split it.", "The remaining notes are on the crystal's structure and ground state.", "In our tests on oxides, the gap in r²SCAN with a U missed measured ones by 0.5 eV on average, and was about as often too wide as too narrow.", "r²SCAN+U can choose the wrong magnetic order, or give one to a crystal that really has none."], "caution": "The crystal's structure or ground state is in some doubt; see the notes after the results.", "structure": {"cell": {"a": 5.284, "b": 8.735, "c": 5.674, "beta": 109.19}, "sites": [["Na", "4g", 0, 0.1724, 0], ["Ni", "4h", 0, 0.3348, 0.5], ["Pt", "2c", 0, 0, 0.5], ["O", "4i", 0.2724, 0, 0.3219], ["O", "8j", 0.2156, 0.177, 0.6933]], "relaxed_in": "r²SCAN+U (U = 2.4 eV on Ni)", "starting_structure": "a calculated one from the Alexandria database"}, "values": {"sites": {"Na": {"Vzz_1e21_V_per_m2": -1.11, "asymmetry": 0.58, "Vzz_axis": "at 48° to its shortest bond (to O)", "isotope": "23Na", "quadrupole_coupling_size_MHz": 2.78, "highest_NQR_line_MHz": 1.47}, "Ni": {"Vzz_1e21_V_per_m2": -5.17, "asymmetry": 0.28, "isotope": "61Ni", "quadrupole_coupling_size_MHz": 20.3, "highest_NQR_line_MHz": 10.3}, "Pt": {"Vzz_1e21_V_per_m2": null}, "O1": {"Vzz_1e21_V_per_m2": 5.63, "asymmetry": 0.77, "isotope": "17O", "quadrupole_coupling_size_MHz": 3.49, "highest_NQR_line_MHz": 0.958}, "O2": {"Vzz_1e21_V_per_m2": -8.44, "asymmetry": 0.64, "isotope": "17O", "quadrupole_coupling_size_MHz": 5.22, "highest_NQR_line_MHz": 1.47}}}, "ground_state": {"method": "r²SCAN+U", "program": "our DFT code", "energy_above_hull_meV_per_atom": 8, "magnetic_order": "antiferromagnetic"}, "notes_on_the_results": {"notes": ["In 10²¹ V/m², Vzz comes out as −4.44 (asymmetry 0.72) at Pt. That isn't given as a value, since it's what is left of large parts that cancel, on which our codes have disagreed.", "The remaining notes are on the crystal's structure and ground state.", "In rougher runs, whose k-points may differ, another magnetic order lies only 0.1 meV per Ni below the one that is given, and has a gap in r²SCAN+U that is about 0.4 eV narrower.", "The electrons with a U may settle in several states, and this is the lowest that a search found in this cell."]}, "run_times": {"this_property": ["Our DFT code, r²SCAN+U single point with electric field gradients (11 atoms, 336 k-points, spin-polarised): 45 s on 16 vCPUs (Intel Xeon)."]}}